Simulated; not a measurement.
{"formula": "KPuO2(NO3)3", "space_group": "C2/c", "property": "refractive index and optical absorption", "method": {"name": "r²SCAN by independent particles, moved to HSE06's gap, without excitons, local fields, phonons or spin–orbit coupling", "program": "dft", "known_error": "We have no test on magnets, and in our tests on 54 other crystals with direct gaps over 1.2 eV, it missed the refractive index measured below the gap by 3% on average."}, "notes": ["Spin–orbit coupling, which is left out, splits a partly filled f shell, and may change the gap and this spectrum markedly.", "The onsets share the error of HSE06's gap. We have no test on such magnets, and in our tests on four magnetic dioxides of actinides HSE06 missed the measured gap by 0.3 eV on average.", "The remaining notes are on the crystal's structure and ground state.", "A partly filled 5f shell has several states in r²SCAN, and a calculation can end in one that is up to 0.1 eV per atom above the lowest, with another gap and another ranking of the magnetic orders.", "r²SCAN puts the filled 5f levels of plutonium too high and the empty ones too low, so the real gap may be much wider than r²SCAN's, as it was by 1.5 to 2 eV in our tests of three dioxides.", "With spin–orbit coupling a gap in r²SCAN is usually too narrow, so it needn't be nearer the real one than the gap without.", "r²SCAN can choose the wrong magnetic order, or give one to a crystal that really has none."], "caution": "Some of these results are doubtful; see the notes after them.", "values": {"refractive_index_at_long_wavelengths": 1.7, "electronic_permittivity": 2.88, "refractive_index_at_589_nm": 1.73, "refractive_index_at_589_nm_by_polarisation": {"at 32° from a": 1.63, "at 58° from c": 1.77, "along b": 1.78}, "birefringence_at_long_wavelengths": 0.133, "birefringence_at_589_nm": 0.152, "abbe_number": 31, "onset_of_direct_absorption_at_1_per_μm_eV": 4.3, "onset_above_band_gap_eV": 0.8, "onset_of_direct_absorption_at_10_per_μm_eV": 4.82, "direct_absorption_at_589_nm_per_μm": 0, "efficiency_of_an_ideal_solar_cell_0.5_μm_thick_by_direct_absorption_percent": 0.2}, "structure": {"cell": {"a": 13.56, "b": 9.395, "c": 7.885, "beta": 116.37}, "sites": [["K", "4c", 0.25, 0.25, 0], ["Pu", "4e", 0, 0.2392, 0.25], ["N", "4e", 0, 0.5456, 0.25], ["N", "8f", 0.1619, 0.0815, 0.5689], ["O", "4e", 0, 0.6747, 0.25], ["O", "8f", 0.071, 0.4733, 0.3861], ["O", "8f", 0.0952, 0.0202, 0.4167], ["O", "8f", 0.0969, 0.2399, 0.1624], ["O", "8f", 0.1492, 0.2152, 0.576], ["O", "8f", 0.2328, 0.0165, 0.6988]], "relaxed_in": "r²SCAN", "starting_structure": "a guess, made by putting other elements into another crystal's structure, and relaxing or resizing it with learned potentials"}, "ground_state": {"method": "r²SCAN", "program": "dft", "energy_above_hull_meV_per_atom": 0, "magnetic_order": "ferromagnetic", "kind_of_order_is_decided_in_this_method": false}, "notes_on_the_results": {"notes": ["Every transition is moved up by 1.88 eV, which makes the least direct gap 3.50 eV, as in HSE06. That is also its band gap. The calculated cell is nearly 3 copies of a smaller one, whose bands it folds together, so the least direct gap here may be an indirect gap of that smaller cell.", "The transition across r²SCAN's least direct gap, at Γ in this cell's folded zone, is forbidden or nearly so: its Kane energy 2|p|²/m is under 0.01 eV. No transition at that point up to 3.0 eV higher has a mean Kane energy of 1 eV.", "Direct absorption that is under 1 per μm, but can still matter in a thick piece, begins at the least direct gap of 3.50 eV.", "Some polarisation reaches 1 per μm at 3.81 eV, but from 4.05 to 4.20 eV none does, and only at 4.96 eV do they all. The first polarisation lies nearly perpendicular to the ab plane and the last at 30° from a, 54° apart. In between, the strongest absorption falls back to 0.00 per μm, at 4.14 eV.", "Up to 11 eV, the mean ε₂, smoothed by 0.1 eV, has peaks of 2.0 at 5.0 eV, 0.96 at 6.5 eV, 4.8 at 7.8 eV and 2.1 at 9.3 eV.", "The shift exceeds the gap that it corrects, so the strength of the absorption near the edge is uncertain. Where that absorption is strong, the index is uncertain too, even at long wavelengths. In a magnet one shift for all transitions is crude, and those within an ion's own shell, which colour many such crystals, are missing. Local fields, which are strong in a molecule or a molecular ion, would lower the index most along its bonds, and can halve the birefringence. With Pu, spin–orbit coupling could lower the edge by anything from almost nothing to about 1.2 eV, and no value from this spectrum is corrected for that. If p, d or f levels of Pu form a band edge, spin–orbit coupling mixes them, which can brighten a weak or forbidden transition, though not one that parity forbids, and can shrink the spread between polarisations. r²SCAN misplaces the f levels of Pu, so the transitions from or to them are unreliable.", "A weaker band lies below the main absorption, and the onset at 1 per μm may be either's.", "The remaining notes are on the crystal's structure and ground state.", "The ground state's moments on plutonium are the spins alone, without the orbital moments that spin–orbit coupling brings. The real moments on plutonium, and their order, may be quite different, or they may vanish.", "The magnetic order is undecided, since the lowest states are too close to rank with confidence."]}, "run_times": {"this_property": ["HSE06 single point with band energies (32 atoms, 3×3×3 k-mesh, bands at 5 k-points, spin-polarised): 15 min on 16 vCPUs (Intel Xeon).", "HSE06 single point with band energies (32 atoms, 3×3×3 k-mesh, bands at 5 k-points, spin-polarised): 9.3 min on 32 vCPUs (Intel Xeon).", "PBEsol+U single point, 2 runs (32 atoms, 9 k-points, spin-polarised): 27 to 48 s each on 4 vCPUs (Intel Xeon).", "PBEsol+U single point (32 atoms, 9 k-points, spin-polarised): 49 s on 16 vCPUs (Intel Xeon).", "PBEsol+U search for the lowest filling of the orbitals (32 atoms, 9 k-points, spin-polarised, light settings): 5.6 min on 4 vCPUs (Intel Xeon).", "r²SCAN single point with independent-particle optics, 2 runs (32 atoms, 80 k-points, spin-polarised): 53 s (1 k-point for the optics, 70 empty bands) and 19 min (120 empty bands, k·p interpolation between the k-points) on 16 vCPUs.", "Together these used 15 vCPU-hours."]}}